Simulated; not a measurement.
{"title": "Selective deposition: binding and first reactions of Hthd [2,2,6,6-tetramethyl-3,5-heptanedione (enol)] on methylated amorphous SiO₂ (a model of SiOCH), with 2.8 Si–CH₃ and 1.4 OH per nm²", "notation": "A star marks what is bound to the surface. thd is 2,2,6,6-tetramethyl-3,5-heptanedionato.", "series": [{"series": "Selective deposition: Hthd [2,2,6,6-tetramethyl-3,5-heptanedione (enol)] on each surface", "what_changes": "the surface"}, {"series": "Selective deposition: each inhibitor on methylated amorphous SiO₂ (a model of SiOCH), with 2.8 Si–CH₃ and 1.4 OH per nm²", "what_changes": "the inhibitor"}], "method": {"slab": "The slab was cut from a glass that the learned potential PET-MAD-S 1.6 quenched from the melt, and that r²SCAN+rVV10 relaxed to zero stress. Its lower part is held, and the cut bonds there are capped with H or OH. That potential chose which silanols to condense, and CH₃ then took the place of four of the six OH that were left. One OH lies in the open, and the other is sheltered, on a Si that also bears a CH₃. r²SCAN+rVV10 relaxed that, and found none of a learned potential's annealed forms lower. For this record DFT relaxed all but the 34 held atoms of the slab's 109 (Si₂₉C₄H₂₀O₅₆), in a periodic cell of 12.05 by 12.04 Å at 91° (1.45 nm²) that is 35 Å high.", "dft": "Plane-wave PAW DFT, with a cutoff of 540 eV (around which the plane waves fade out), the Γ point alone, Gaussian smearing of 0.01 eV and a dipole correction. Each gas is one molecule in a box, at the same cutoff. Structures were converged on r²SCAN+rVV10's own forces, to 0.03 eV/Å unless a doubt says otherwise, by our optimiser, in which a learned potential only chooses the next point. Each energy is then a single point with a search for lower electronic states, magnetic ones included. The values in HSE06-D3(BJ), optB88-vdW, rev-vdW-DF2 and ωB97M-V are such single points on r²SCAN+rVV10's structures, and not those methods' own minima or saddles.", "search_for_poses": "Poses of the whole molecule were proposed by the learned potential PET-MAD-S 1.6.0 and another learned potential, from 240 starts and by brief heating. DFT relaxed 6 of the lowest. The bound state is the lowest that stayed whole, of those and of the reactions' own starts, and a lower one may exist.", "search_for_reactions": "The sorts of reaction were chosen by rule, from the molecule's groups and the face's sites. Each was searched with the potential PET-MAD (PET-MAD-S 1.6, learned from r²SCAN without spin), with D3(BJ) added, from many docked starts at a few sites of each kind and from the lowest poses, by climbing from half-made bonds and by driving them. A second search with a learned potential proposed further paths. DFT followed the likeliest paths of the likeliest sorts, going by their tops and by how firmly their products are held. A product is its own path's, where one was joined, and a lower one may lie at another site. A saddle has a negative curvature in DFT, and was followed down on both sides. No barrier was searched for between the gas, the bound state and a path's own start. A lower path, or another reaction altogether, may exist.", "warnings": "The optimiser's points go through the program's interface for dynamics, which can warn of a trajectory's energy whenever the search jumps to an unrelated structure. A real change of electronic state at a given structure shows against its single point, and is then listed as a doubt.", "states": "All of these are r²SCAN+rVV10's, unless a key names another method. An atom's number is its place in the cell, and a bonded neighbour is any atom within about 1.3 times the sum of the covalent radii, which at a saddle can be a mere contact. Energies count from the surface before the step, with any arriving gas far away. An imaginary wavenumber is from DFT's curvature along a direction that the optimiser's model gave, so its size is a lower limit. A slab's gap and edges are those of the whole thin slab at its k-points, surface states and underside included, so they aren't the material's own. Where a molecule has no bound empty level, its LUMO is a state of its box. The dipole is the whole cell's, and is positive where its positive end is on top. Lists of vibrations hold the other atoms still, and so can give a smaller imaginary one. Positions are those of the molecule and the atoms that hold it, with the vacuum along +z."}, "known_errors": ["This method's transition states missed our check against measurements: r²SCAN+rVV10 put 18 of 19, mostly of small molecules on silicon and metals, lower against the gas than experiments do, and was off by 0.38 eV on average (76% of their mean size, or 3.7 decades in a rate at 250 °C), and rev-vdW-DF2 by 0.30 eV (59%). A second check judged r²SCAN+rVV10's mean errors by pass marks that we fixed beforehand. Its measurements are mostly of small molecules, and its desorptions mostly of weakly bound ones, near 200 K. The 55 free-energy barriers to desorption from metals were 22% off, mostly too high, which passes, but is no better than guessing one value for all (rev-vdW-DF2 was 30% off, mostly too low, and misses). Without Au and Ag r²SCAN+rVV10's error is 32%, which would miss. The 31 on bare oxides and graphite were 18% off, which passes (rev-vdW-DF2 was 29% off, and misses). The 20 prefactors of desorption were 1.5 decades off, mostly too high, which only just passes, but is no better than guessing one value for all. The 16 free-energy barriers to a first reaction on metals were 26% off, mostly too low, which misses (rev-vdW-DF2 was 26% off, mostly too low, and misses). The 14 free-energy barriers to a layer's decomposition on metals were 51% off, mostly too high, which misses, and is no better than guessing one value for all (rev-vdW-DF2 was 50% off, and misses). The worst was four times too high, in a perfect layer that left its fragments no free site, and 3 more layers gave no value. The 10 chances that a precursor reacts at a collision were 4.2 decades off, too high in 8, which misses, and is no better than guessing one value for all (rev-vdW-DF2 was 4.0 decades off, too high in 8, and misses). About half of those references are our estimates from the dose that saturates a face, whereas the calculation is for its best site. The 12 chances that H₂ or CH₄ reacts at a collision with a metal were 1.6 decades off, too high in 12, which passes (rev-vdW-DF2 was 1.0 decades off, too high in 10, and passes). The 43 full layers' densities were 27% off, which misses. On metals the outcome was right for 42 of 43 molecules that react on heating, and 18 of 27 that leave whole, which misses. Another 5 of its slowest cases hadn't ended. No rate was checked for a precursor of Mo, Ru or Hf, on a native oxide, or for any precursor on a layer.", "In r²SCAN+rVV10, 39 bound states moved by 0.02 eV on average (1% of the binding), and by 0.2 eV at most. The tops of 34 fastest reactions moved by 0.11 eV (11% of the barrier): four were lower by 0.1 to 0.5 eV, and three were higher, the worst by 0.8 and 1.2 eV. Once a slower reaction's top fell by 0.5 eV, which made it the fastest. Both searches share their potentials and their rules for sites, so they can miss the same path.", "Outside the rates, energies are electronic ones, extrapolated to no smearing, with no zero-point, thermal or entropy terms and no spin–orbit coupling. They hold for this slab and coverage, and the slab's size wasn't varied for this case.", "The face is one ideal slab, without steps, defects or impurities other than any that its description names, and it carries one such molecule in each cell.", "These are calculated steps on ideal slabs, and no forecast of whether or where a film grows, even where the methods agree. A rule that we built on such steps called 22 of 50 published cases of selective deposition rightly (44%), where always saying “no selectivity” gets 25.", "The SiOCH slab may not be in its lowest form. "], "doubts": ["This is one patch of 1.5 nm² of one glass, whose sites differ from each other and from other patches'. It has strained small rings, and hollows about 5 Å deep. Its methyls are all on top, where a real low-k film also has them inside, and often pores."], "binding": {"value": {"quantity": "adsorption energy, which is negative where it binds. With its sign turned it's the barrier to desorption, if none lies in the way of adsorption", "eV": {"r²SCAN+rVV10": -1.08, "HSE06-D3(BJ)": -1.16, "optB88-vdW": -1.36, "rev-vdW-DF2": -1.0, "ωB97M-V": -1.15}, "agreement": "The slab's 5 methods with dispersion agree on the sign, and span 0.36 eV, or 33% of r²SCAN+rVV10's value."}, "relaxed_poses_above_the_lowest_in_r²SCAN+rVV10_eV": "0.00, 0.00, 0.06, 0.20, 0.28, 0.28. These are the relaxations' own energies, before any search for a lower magnetic state.", "held_by": "1 hydrogen bond between its O and the face's H", "shortest_distances_Å": {"its O to the face's H": 1.66}, "states": {"the surface alone": {"bonded_neighbours_Å": {"O106": "H107 0.96, Si71 1.62", "H107": "O106 0.96"}, "bader_charges_e": {"O106": -1.43, "H107": 0.61}, "gap_eV": {"r²SCAN+rVV10": 6.29, "HSE06-D3(BJ)": 7.33}, "band_edges_from_the_vacuum_eV": {"r²SCAN+rVV10": {"highest_filled": -7.73, "lowest_empty": -1.43}, "HSE06-D3(BJ)": {"highest_filled": -8.57, "lowest_empty": -1.24}}, "dipole_e_Å": -0.13}, "the free molecule": {"bonded_neighbours_Å": {"O115": "C114 1.25"}, "bader_charges_e": {"O115": -1.2}, "homo_lumo_gap_eV": {"r²SCAN+rVV10": 4.04, "HSE06-D3(BJ)": 4.93}}, "the bound molecule": {"bonded_neighbours_Å": {"O106": "H107 0.99, Si71 1.60", "H107": "O106 0.99", "O115": "C114 1.27"}, "bader_charges_e": {"O106": -1.52, "H107": 0.67, "O115": -1.22, "sum over the atoms from the gas": 0.04}, "gap_eV": {"r²SCAN+rVV10": 3.86, "HSE06-D3(BJ)": 4.74}, "dipole_e_Å": 0.12}}, "vibrations": {"method": "r²SCAN+rVV10, harmonic, with imaginary wavenumbers written as negative", "moving_atoms": "C11H21O2", "zero_point_energy_less_the_reactants_eV": 0.06, "wavenumbers_per_cm": [3269, 3180, 3127, 3120, 3118, 3111, 3104, 3101, 3098, 3095, 3095, 3093, 3090, 3085, 3024, 3023, 3020, 3019, 3018, 3014, 2792, 1628, 1576, 1518, 1517, 1501, 1496, 1495, 1493, 1489, 1482, 1481, 1476, 1472, 1470, 1466, 1415, 1411, 1383, 1379, 1379, 1373, 1345, 1301, 1269, 1242, 1236, 1218, 1213, 1175, 1165, 1047, 1043, 1041, 1037, 1024, 1004, 965, 963, 959, 951, 947, 940, 937, 887, 833, 818, 799, 774, 750, 730, 597, 554, 497, 472, 409, 389, 380, 365, 352, 346, 331, 321, 304, 291, 284, 279, 256, 246, 226, 224, 145, 139, 130, 77, 76, 63, 55, 50, 34, 30, 17]}, "positions_Å": "Si71 10.30 0.68 14.53; O106 11.03 0.91 15.93; H107 11.81 0.40 16.26; C110 15.95 1.84 17.63; C111 14.55 1.48 17.15; C112 14.42 1.89 15.67; C113 13.51 2.24 17.99; C114 14.24 -0.01 17.28; O115 13.08 -0.41 16.96; C116 15.20 -0.93 17.76; C117 14.89 -2.26 17.92; O118 13.67 -2.70 17.70; C119 15.85 -3.34 18.36; C120 15.32 -3.96 19.66; C121 17.26 -2.79 18.57; C122 15.90 -4.42 17.26; H123 16.10 1.58 18.68; H124 16.10 2.92 17.53; H125 16.72 1.35 17.02; H126 13.43 1.65 15.28; H127 15.17 1.39 15.06; H128 14.56 2.97 15.58; H129 13.57 1.94 19.04; H130 12.50 2.07 17.63; H131 13.72 3.31 17.94; H132 16.21 -0.60 17.95; H133 13.16 -1.90 17.35; H134 14.33 -4.37 19.51; H135 15.99 -4.76 19.98; H136 15.27 -3.21 20.46; H137 17.93 -3.61 18.86; H138 17.65 -2.34 17.66; H139 17.29 -2.05 19.37; H140 16.54 -5.23 17.59; H141 16.29 -4.01 16.33; H142 14.90 -4.82 17.07"}, "reactions": [{"sort": "condensation of its O–H with the face's O–H group", "equation": "OH* + Hthd → thd* + H₂O", "outcome": "DFT joined no sound path from the reactants to the product. A further search near the proposed top found a saddle.", "doubts": ["Some of these results are doubtful; see the notes after them."], "values": [{"quantity": "barrier, from the bound molecule to the highest saddle", "eV": {"r²SCAN+rVV10": 1.85, "HSE06-D3(BJ)": 2.02, "optB88-vdW": 1.96, "rev-vdW-DF2": 1.93, "ωB97M-V": 1.79}, "agreement": "The slab's 5 methods with dispersion span 0.23 eV, or 12% of r²SCAN+rVV10's value."}, {"quantity": "energy of the highest saddle, from the reactants apart", "eV": {"r²SCAN+rVV10": 0.77, "HSE06-D3(BJ)": 0.86, "optB88-vdW": 0.61, "rev-vdW-DF2": 0.93, "ωB97M-V": 0.64}, "agreement": "The slab's 5 methods with dispersion agree on the sign, and span 0.32 eV, or 42% of r²SCAN+rVV10's value."}, {"quantity": "reaction energy with the by-product in the gas, from the reactants apart", "eV": {"r²SCAN+rVV10": -0.09, "HSE06-D3(BJ)": -0.2, "optB88-vdW": -0.35, "rev-vdW-DF2": -0.03, "ωB97M-V": -0.27}, "agreement": "The slab's 5 methods with dispersion agree on the sign, and span 0.32 eV, about a value near zero."}], "states": [{"state": "the saddle", "lengths_Å": {"H133–O106": 0.98, "Si71–O115": 1.77, "O118–H133": 1.81, "Si71–O106": 2.0}, "imaginary_wavenumber_per_cm": 41, "bonded_neighbours_Å": {"Si71": "O78 1.64, O66 1.66, O65 1.67, O115 1.77, O106 2.00", "O106": "H107 0.97, H133 0.98, Si71 2.00", "O115": "C114 1.30, Si71 1.77", "O118": "C117 1.25", "H133": "O106 0.98"}, "bader_charges_e": {"Si71": 3.35, "O106": -1.25, "O115": -1.39, "O118": -1.24, "H133": 0.65}, "gap_eV": {"r²SCAN+rVV10": 3.77, "HSE06-D3(BJ)": 4.7}, "dipole_e_Å": 0.59}, {"state": "the surface after the step", "is": "a minimum", "lengths_Å": {"Si71–O118": 1.74}, "bonded_neighbours_Å": {"Si71": "O78 1.64, O66 1.67, O65 1.68, O118 1.74, O115 1.87", "O118": "C117 1.30, Si71 1.74"}, "bader_charges_e": {"Si71": 3.36, "O118": -1.38}, "gap_eV": {"r²SCAN+rVV10": 3.87, "HSE06-D3(BJ)": 4.78}, "band_edges_from_the_vacuum_eV": {"r²SCAN+rVV10": {"highest_filled": -6.25, "lowest_empty": -2.38}, "HSE06-D3(BJ)": {"highest_filled": -6.76, "lowest_empty": -1.98}}, "dipole_e_Å": 0.55, "other_bonds_since_the_reactants": "Si71–O115 formed"}], "vibrations_at_its_top": {"method": "r²SCAN+rVV10, harmonic, with imaginary wavenumbers written as negative", "moving_atoms": "C11H21O3Si", "zero_point_energy_less_the_reactants_eV": 0.07, "wavenumbers_per_cm": [3734, 3437, 3267, 3155, 3148, 3128, 3117, 3097, 3095, 3093, 3092, 3090, 3087, 3086, 3080, 3029, 3024, 3018, 3015, 3013, 3012, 1648, 1620, 1538, 1520, 1513, 1502, 1498, 1494, 1491, 1489, 1483, 1482, 1477, 1471, 1467, 1447, 1413, 1409, 1381, 1377, 1372, 1369, 1287, 1259, 1246, 1239, 1210, 1207, 1204, 1155, 1044, 1039, 1037, 1032, 976, 966, 959, 948, 947, 940, 934, 876, 835, 825, 821, 791, 772, 757, 718, 655, 629, 585, 552, 501, 476, 463, 418, 407, 392, 374, 362, 355, 354, 335, 329, 321, 313, 311, 294, 289, 282, 268, 263, 250, 231, 192, 178, 140, 129, 114, 108, 90, 74, 59, 41, 34, -33]}, "positions_Å": {"the saddle": "O65 10.60 1.75 13.52; O66 10.60 -0.83 13.78; Si71 10.33 0.55 14.65; O78 8.75 0.94 14.91; O106 12.24 0.94 15.10; H107 12.56 0.24 15.69; C110 11.98 -1.94 18.04; C111 10.45 -1.75 18.07; C112 9.98 -1.78 19.53; C113 9.79 -2.90 17.30; C114 10.20 -0.40 17.39; O115 10.49 -0.42 16.13; C116 9.90 0.73 18.12; C117 10.25 2.04 17.72; O118 10.63 2.33 16.56; C119 10.35 3.14 18.80; C120 11.86 3.35 19.00; C121 9.72 2.75 20.14; C122 9.69 4.43 18.32; H123 12.33 -2.02 17.01; H124 12.24 -2.86 18.55; H125 12.49 -1.11 18.54; H126 8.91 -1.56 19.61; H127 10.53 -1.08 20.16; H128 10.14 -2.79 19.93; H129 10.00 -2.85 16.24; H130 8.71 -2.91 17.45; H131 10.18 -3.85 17.68; H132 9.63 0.58 19.15; H133 12.08 1.72 15.68; H134 12.34 3.66 18.08; H135 12.02 4.13 19.75; H136 12.34 2.43 19.36; H137 9.77 3.61 20.81; H138 8.67 2.47 20.03; H139 10.26 1.93 20.63; H140 10.06 5.28 18.90; H141 8.61 4.38 18.46; H142 9.89 4.62 17.27", "the surface after the step": "O65 10.70 1.66 13.45; O66 10.68 -0.83 13.96; Si71 10.34 0.62 14.71; O78 8.83 1.24 14.92; C110 11.04 -1.91 19.40; C111 10.14 -1.72 18.19; C112 8.80 -1.12 18.64; C113 9.90 -3.09 17.52; C114 10.75 -0.80 17.14; O115 9.95 -0.38 16.25; C116 12.08 -0.39 17.19; C117 12.47 0.72 16.47; O118 11.71 1.27 15.56; C119 13.74 1.48 16.80; C120 14.26 2.24 15.57; C121 14.84 0.55 17.32; C122 13.35 2.49 17.90; H123 11.98 -2.41 19.14; H124 10.53 -2.55 20.13; H125 11.27 -0.96 19.89; H126 8.14 -0.96 17.79; H127 8.96 -0.15 19.13; H128 8.32 -1.79 19.34; H129 9.31 -2.99 16.61; H130 9.37 -3.74 18.22; H131 10.85 -3.55 17.25; H132 12.75 -0.79 17.94; H134 13.50 2.87 15.13; H135 15.10 2.87 15.87; H136 14.62 1.55 14.81; H137 15.76 1.13 17.43; H138 14.60 0.14 18.30; H139 15.04 -0.27 16.64; H140 14.22 3.10 18.15; H141 13.03 1.97 18.81; H142 12.55 3.15 17.57"}, "notes_on_the_results": {"doubts": ["Its saddle is that of one stage of the reaction, and wasn't joined to the reactants and the product, so a higher one may lie on the way."]}}, {"sort": "scission of its O–H bond", "equation": "Hthd → thd* + H*, by O–H scission, opening one of the face's Si–O bonds", "reacting_bonds": {"where_the_path's_search_began": "with the molecule's H brought to an O atom bonded to two Si, and its O to a Si atom bonded to four O, across the bond between those", "bonds_to_form": ["H133–O89", "O115–Si62"], "bonds_to_break": ["O118–H133", "O89–Si62"]}, "outcome": "One saddle was found on the path.", "values": [{"quantity": "barrier, from the bound molecule to the highest saddle", "eV": {"r²SCAN+rVV10": 1.65, "HSE06-D3(BJ)": 1.68, "optB88-vdW": 1.75, "rev-vdW-DF2": 1.89, "ωB97M-V": 1.45}, "agreement": "The slab's 5 methods with dispersion span 0.44 eV, or 27% of r²SCAN+rVV10's value."}, {"quantity": "energy of the highest saddle, from the reactants apart", "eV": {"r²SCAN+rVV10": 0.57, "HSE06-D3(BJ)": 0.52, "optB88-vdW": 0.39, "rev-vdW-DF2": 0.89, "ωB97M-V": 0.3}, "agreement": "The slab's 5 methods with dispersion agree on the sign, and span 0.59 eV, or 104% of r²SCAN+rVV10's value."}, {"quantity": "reaction energy with all the products on the surface, from the reactants apart", "eV": {"r²SCAN+rVV10": -0.03, "HSE06-D3(BJ)": -0.09, "optB88-vdW": -0.19, "rev-vdW-DF2": 0.3, "ωB97M-V": -0.31}, "agreement": "The slab's 5 methods with dispersion disagree on the sign, and span 0.61 eV."}], "states": [{"state": "the saddle", "is": "a saddle", "energy_eV": 0.57, "lengths_Å": {"H133–O89": 0.97, "O115–Si62": 1.65, "O118–H133": 2.97, "O89–Si62": 2.46}, "angles_deg": {"O118–H133–O89": 113, "Si62–O89–H133": 96, "O89–Si62–O115": 85}, "imaginary_wavenumber_per_cm": 84, "bonded_neighbours_Å": {"Si62": "O56 1.61, O68 1.62, O49 1.64, O115 1.65", "O89": "H133 0.97, Si75 1.62", "O115": "C114 1.36, Si62 1.65", "O118": "C117 1.22", "H133": "O89 0.97"}, "bader_charges_e": {"Si62": 3.36, "O89": -1.47, "O115": -1.43, "O118": -1.2, "H133": 0.62, "sum over the atoms from the gas": -0.21}, "gap_eV": {"r²SCAN+rVV10": 3.48, "HSE06-D3(BJ)": 4.79}, "dipole_e_Å": 0.07}, {"state": "the path's end", "is": "a minimum", "energy_eV": -0.03, "lengths_Å": {"H133–O89": 0.97, "O115–Si62": 1.63, "O118–H133": 4.44, "O89–Si62": 3.43}, "bonded_neighbours_Å": {"Si62": "O56 1.59, O68 1.61, O115 1.63, O49 1.65", "O89": "H133 0.97, Si75 1.61", "O115": "C114 1.36, Si62 1.63", "O118": "C117 1.22", "H133": "O89 0.97"}, "bader_charges_e": {"Si62": 3.35, "O89": -1.52, "O115": -1.44, "O118": -1.18, "H133": 0.67, "sum over the atoms from the gas": -0.16}, "gap_eV": {"r²SCAN+rVV10": 3.5, "HSE06-D3(BJ)": 4.82}, "dipole_e_Å": 0.06}]}], "rates": {"about": "Rates are by transition-state theory, from each named method's energies on r²SCAN+rVV10's structures, with a value for each temperature. The spread is the range of the methods' logarithms. rev-vdW-DF2 and optB88-vdW are close kin, so their agreement shows little. Gases are ideal, with their translation, rigid rotation, symmetry number and spin. Calculated vibrations are r²SCAN+rVV10's harmonic ones, of the whole molecule and of the surface's light atoms that it engages. A small imaginary one counts as real, and any under 50 cm⁻¹ is raised to that. Estimated vibrations come from a rule of ours, which turns a gas's rigid motions into soft vibrations and is fitted to calculated ones, so their prefactors are only typical ones. On 919 calculated states, most of them outside that fit, it misses the free energy's thermal part by 12% on average (about 13-fold in a rate at 280 °C), and by far more with bulky ligands, so it's shifted to match a like calculated state where there is one. Every site is taken to cover 0.2 nm², to match the calculated one, to ignore its neighbours and to trap each molecule that strikes it while it's empty. Desorption follows from that by detailed balance. “At once” marks a constant over kT/h, about 10¹³ s⁻¹, where this theory fails and no spread is given. A reaction's rate is how fast an unreacted site is converted for good, if that were its only reaction. A product can fall back until its by-product leaves, or until a further step uses it up, which is assumed to take a second. Only the time that a site spends unreacted is counted, so a rate can exceed that step's. The rate includes the wait for a molecule, so it can't exceed the collisions, and methods that all reach that limit may still differ on the barrier. Tunnelling, other conformers and a weakly bound molecule's free gliding are left out, so the spread isn't the whole error. These are single steps on an ideal face, and not rates of growth.", "celsius": [150, 250, 350, 450], "gas_pressure_Pa": 10, "log10_collisions_with_a_site_per_second": [4.3, 4.2, 4.2, 4.2], "the_whole_molecule": {"vibrations": "calculated", "entropy_of_adsorption_J_per_mol_K_at_250_C_and_1_bar": -207, "desorption": {"log10_prefactor_per_second_at_250_C": 18.8, "arrhenius_activation_energy_eV_at_250_C": {"r²SCAN+rVV10": 0.97, "rev-vdW-DF2": 0.89, "optB88-vdW": 1.25, "HSE06-D3(BJ)": 1.04, "ωB97M-V": 1.04}, "log10_rate_constant_per_second": {"r²SCAN+rVV10": [7.3, 9.5, 11.0, 12.0], "rev-vdW-DF2": [8.2, 10.3, 11.6, 12.6], "optB88-vdW": [4.0, 6.8, 8.7, 10.1], "HSE06-D3(BJ)": [6.4, 8.8, 10.4, 11.5], "ωB97M-V": [6.5, 8.8, 10.4, 11.6], "spread": [4.2, 3.5, 2.9, 2.5]}}, "log10_share_of_sites_taken_if_it_did_not_react": {"r²SCAN+rVV10": [-3.0, -5.3, -6.8, -7.9], "rev-vdW-DF2": [-3.9, -6.0, -7.4, -8.4], "optB88-vdW": [-0.2, -2.6, -4.5, -5.9], "HSE06-D3(BJ)": [-2.1, -4.5, -6.2, -7.3], "ωB97M-V": [-2.2, -4.6, -6.2, -7.4], "spread": [3.7, 3.4, 2.9, 2.5]}}, "reactions": [{"equation": "OH* + Hthd → thd* + H₂O", "vibrations": "calculated", "over_its_transition_state_from_the_bound_molecule": {"log10_prefactor_per_second_at_250_C": 11.8, "arrhenius_activation_energy_eV_at_250_C": {"r²SCAN+rVV10": 1.88, "rev-vdW-DF2": 1.96, "optB88-vdW": 1.99, "HSE06-D3(BJ)": 2.05, "ωB97M-V": 1.82}, "log10_rate_constant_per_second": {"r²SCAN+rVV10": [-10.7, -6.4, -3.5, -1.4], "rev-vdW-DF2": [-11.5, -7.1, -4.1, -1.9], "optB88-vdW": [-12.0, -7.4, -4.4, -2.1], "HSE06-D3(BJ)": [-12.6, -8.0, -4.8, -2.5], "ωB97M-V": [-9.9, -5.8, -3.0, -0.9], "spread": [2.7, 2.2, 1.8, 1.6]}}, "log10_chance_that_a_colliding_molecule_reacts_before_it_leaves": {"r²SCAN+rVV10": [-17.9, -15.9, -14.4, -13.4], "rev-vdW-DF2": [-19.7, -17.3, -15.7, -14.4], "optB88-vdW": [-15.9, -14.3, -13.1, -12.2], "HSE06-D3(BJ)": [-19.0, -16.7, -15.2, -14.0], "ωB97M-V": [-16.4, -14.6, -13.4, -12.5], "spread": [3.8, 3.0, 2.6, 2.2]}, "log10_rate_per_site_per_second_if_it_were_the_only_reaction": {"r²SCAN+rVV10": [-13.7, -11.6, -10.3, -9.2], "rev-vdW-DF2": [-15.5, -13.1, -11.5, -10.3], "optB88-vdW": [-12.1, -10.0, -8.9, -8.1], "HSE06-D3(BJ)": [-14.7, -12.5, -11.0, -9.8], "ωB97M-V": [-12.1, -10.4, -9.2, -8.3], "spread": [3.4, 3.1, 2.6, 2.2]}}, {"equation": "Hthd → thd* + H*, by O–H scission, opening one of the face's Si–O bonds", "note": "By r²SCAN+rVV10 at 150 °C its product mostly falls back, so its rate rests on the assumed further step, and would be higher if that is quicker.", "vibrations": "calculated and estimated", "over_its_transition_state_from_the_bound_molecule": {"log10_prefactor_per_second_at_250_C": 11.8, "log10_rate_constant_per_second": {"r²SCAN+rVV10": [-8.3, -4.4, -1.8, 0.1], "rev-vdW-DF2": [-11.1, -6.7, -3.7, -1.6], "optB88-vdW": [-9.4, -5.4, -2.6, -0.6], "HSE06-D3(BJ)": [-8.6, -4.7, -2.1, -0.1], "ωB97M-V": [-5.8, -2.5, -0.2, 1.5], "spread": [5.3, 4.2, 3.5, 3.1]}}, "log10_rate_per_site_per_second_if_it_were_the_only_reaction": {"r²SCAN+rVV10": [-16.6, -16.5, -16.4, -16.4], "rev-vdW-DF2": [-20.6, -19.7, -19.2, -18.7], "optB88-vdW": [-15.2, -15.0, -15.1, -15.2], "HSE06-D3(BJ)": [-15.9, -15.9, -16.0, -16.0], "ωB97M-V": [-13.3, -13.8, -14.2, -14.4], "spread": [7.3, 5.9, 5.0, 4.3]}}]}, "run_times": ["placing of the adsorbate's starts, by geometry alone: 8 s on 4 vCPUs (Intel Xeon).", "relaxations with a learned potential, and not DFT, 2 runs (142 atoms): 1 to 42 s each on one shared H100.", "anneals by molecular dynamics, and relaxations with a learned potential, and not DFT, 3 runs (139 to 142 atoms): 44 to 50 s each on one shared H100.", "search for poses with the learned potential PET-MAD-S 1.6.0 and D3 (142 atoms): 1,628 s on 16 vCPUs (AMD EPYC).", "r²SCAN+rVV10 relaxation, with the learned potential PET-MAD choosing the steps, 11 runs (109 to 142 atoms): 38 to 113 s each on 16 vCPUs (AMD EPYC).", "r²SCAN+rVV10 single point, with a search for lower electronic states, 10 runs (109 to 142 atoms): 52 to 218 s each on 16 vCPUs (AMD EPYC).", "r²SCAN+rVV10 relaxation of a molecule in the DFT code, with the learned potential PET-MAD choosing the steps (33 atoms): 45 s on 16 vCPUs (AMD EPYC).", "r²SCAN+rVV10 single point of a molecule in the DFT code, with a search for lower electronic states (33 atoms): 26 s on 16 vCPUs (AMD EPYC).", "search for the step's paths with the learned potential PET-MAD and D3(BJ), 2 runs (142 atoms): 6,581 to 7,935 s each on 16 vCPUs (AMD EPYC).", "first guesses at the step's saddles with the learned potential PET-MAD and D3(BJ), 2 runs (142 atoms): 817 to 915 s each on 16 vCPUs (AMD EPYC).", "searches for saddles and their ends with a learned potential, and not DFT, 6 runs (142 atoms): 26 to 544 s each on one shared H100.", "turning groups about their bonds, with no energies, 2 runs: 4 s each on 4 vCPUs (AMD EPYC).", "checks of the proposed structures with the learned potential PET-MAD and D3(BJ), 2 runs (142 atoms): 444 to 477 s each on 8 vCPUs (AMD EPYC).", "r²SCAN+rVV10 search for saddles and their ends in the DFT code, with the learned potential PET-MAD choosing the steps, 2 runs (142 atoms): 1,282 to 10,886 s each on 16 vCPUs (AMD EPYC).", "rev-vdW-DF2 single point of a molecule in the DFT code, with a search for lower electronic states (33 atoms): 28 s on 16 vCPUs (AMD EPYC).", "optB88-vdW single point of a molecule in the DFT code, with a search for lower electronic states (33 atoms): 21 s on 16 vCPUs (AMD EPYC).", "HSE06-D3(BJ) single point of a molecule in the DFT code, with a search for lower electronic states (33 atoms): 20 s on one H200.", "ωB97M-V single point of a molecule in the DFT code, with a search for lower electronic states (33 atoms): 23 s on one H200.", "rev-vdW-DF2 single point, with a search for lower electronic states, 4 runs (109 to 142 atoms): 49 to 86 s each on 16 vCPUs (AMD EPYC).", "optB88-vdW single point, with a search for lower electronic states, 4 runs (109 to 142 atoms): 37 to 76 s each on 16 vCPUs (AMD EPYC).", "HSE06-D3(BJ) single point, with a search for lower electronic states, 4 runs (109 to 142 atoms): 13 to 18 s each on one H200.", "ωB97M-V single point, with a search for lower electronic states, 4 runs (109 to 142 atoms): 30 to 38 s each on one H200.", "rev-vdW-DF2 single points on 3 structures in the DFT code, with a search for lower electronic states (142 atoms): 512 s on 16 vCPUs (Intel Xeon).", "optB88-vdW single points on 3 structures in the DFT code, with a search for lower electronic states (142 atoms): 231 s on 16 vCPUs (Intel Xeon).", "HSE06-D3(BJ) single points on 3 structures in the DFT code, with a search for lower electronic states (142 atoms): 47 s on one H200.", "ωB97M-V single points on 3 structures in the DFT code, with a search for lower electronic states (142 atoms): 125 s on one H200.", "search for the lowest product with the learned potential PET-MAD and D3(BJ) (142 atoms): 869 s on 16 vCPUs (AMD EPYC).", "r²SCAN+rVV10 relaxation of a molecule in the DFT code, with the learned potential PET-MAD choosing the steps (3 atoms): 58 s on 8 vCPUs (Intel Xeon).", "r²SCAN+rVV10 single point of a molecule in the DFT code, with a search for lower electronic states (3 atoms): 38 s on 8 vCPUs (Intel Xeon).", "r²SCAN+rVV10 search near a path's top in the DFT code, with the learned potential PET-MAD choosing the steps (142 atoms): 617 s on 16 vCPUs (AMD EPYC).", "rev-vdW-DF2 single point of a molecule in the DFT code, with a search for lower electronic states (3 atoms): 26 s on 8 vCPUs (Intel Xeon).", "optB88-vdW single point of a molecule in the DFT code, with a search for lower electronic states (3 atoms): 23 s on 8 vCPUs (Intel Xeon).", "HSE06-D3(BJ) single point of a molecule in the DFT code, with a search for lower electronic states (3 atoms): 24 s on 8 vCPUs (Intel Xeon).", "ωB97M-V single point of a molecule in the DFT code, with a search for lower electronic states (3 atoms): 80 s on 8 vCPUs (Intel Xeon).", "r²SCAN+rVV10 force constants by finite differences in the DFT code, 12 runs (33 to 142 atoms): 84 to 1,542 s each on 16 vCPUs (AMD EPYC, Intel Xeon).", "r²SCAN+rVV10 force constants by finite differences in the DFT code (3 atoms): 81 s on 8 vCPUs (AMD EPYC)."]}